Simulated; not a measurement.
{"formula": "Sc8NiSn2", "space_group": "C2/m", "property": "Bader charges", "method": {"name": "r²SCAN, with Bader's analysis of the density", "program": "our DFT code", "known_error": "In our tests on over 100 crystals, our DFT code's and VASP's mean charges of an element differed by 0.01 e in the median, and by about 0.3 e at most, in perchlorates, where our DFT code's match a calculation with all the electrons."}, "notes": ["Sites are numbered by element in the order of the structure's list, and are given only where an element's atoms differ by 0.05 e or more.", "A Bader charge is not an oxidation state: in a salt it's usually smaller, and in an alloy it also counts how the atoms share the space.", "Our own script averages the atoms' charges, and gives any maximum of the density on a bond between two like atoms of a non-metal or metalloid to those atoms.", "Electrons between the atoms, as in an electride, count as an atom's unless the density has a maximum there.", "The values leave out spin–orbit coupling."], "caution": "The crystal's structure or ground state is in some doubt; see the notes after the results.", "structure": {"cell": {"a": 16.947, "b": 4.941, "c": 6.211, "beta": 110.36}, "sites": [["Sc", "4i", 0.0882, 0, 0.746], ["Sc", "4i", 0.1402, 0, 0.3175], ["Sc", "4i", 0.2879, 0, 0.8708], ["Sc", "4i", 0.4902, 0, 0.7584], ["Ni", "2a", 0, 0, 0], ["Sn", "4i", 0.3272, 0, 0.3732]], "relaxed_in": "r²SCAN", "starting_structure": "a calculated one from the Alexandria database"}, "values": {"mean_charges_e": {"Sc": 1.08, "Ni": -3.27, "Sn": -2.68}, "charges_of_unlike_sites_e": {"Sc1": 1.04, "Sc2": 1.12, "Sc3": 1.14, "Sc4": 1.02}, "mean_basin_volumes_Å3": {"Sc": 15.6, "Ni": 34.8, "Sn": 41.9}}, "ground_state": {"method": "r²SCAN", "program": "our DFT code", "energy_above_hull_meV_per_atom": 102, "magnetic_order": "ferromagnetic", "kind_of_order_is_decided_in_this_method": false}, "notes_on_the_results": {"notes": ["The remaining notes are on the crystal's structure and ground state.", "The magnetic order is undecided, since the lowest states are too close to rank with confidence. DFT often gives a metal weak moments that the real one lacks, so this one's may not be real."]}, "run_times": {"this_property": ["Our DFT code, r²SCAN single point with Bader charges (11 atoms, 384 k-points, spin-polarised): 1.9 min on 16 vCPUs (Intel Xeon)."]}}